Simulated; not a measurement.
{"subject": "A step of wet etching: the Si–Cl bond of Si(SiH₃)₃–Cl, attacked in water by H₃O⁺ (hydrolysis), with 2 further water molecules", "context": "The cluster is a free molecule that stands for one site of silicon after a halogen's etch, with no lattice to hold it. The etchant is met in acid baths. Clusters and etchants are crossed systematically, so this needn't be a workable etch, and one step's rate isn't a film's etch rate.", "cluster_smiles": "[SiH3][Si:1]([SiH3])([SiH3])[Cl:2]", "etchant_smiles": "[OH3+:3]", "numbered_atoms": "1 is the centre, 2 leaves it, and 3 or an atom like it attacks. Protons on N, O, S and halogens are free to move, so the names are of the starting forms.", "total_charge": 1, "method": {"search": "A learned potential (OrbMol-v2), with a correction for the solvent that we fitted to DFT, searched at random for the complexes, intermediates and saddles, with protons passing directly or by way of the other molecules. It kept only paths on which the named etchant breaks the named bond, though a water may bind the centre too, and which leave the cluster's other bonds whole. So an attack by another of the molecules, on another bond or on a capping group may be faster. Most of that search ran on a quicker network that we taught to copy the potential, which then refined the lowest. All structures are closed shells, so no path by way of radicals, or of the solid's own electrons and holes, was searched.", "structures_and_vibrations": "B3LYP-D4 in PySCF, in a C-PCM continuum of water with SMD's radii (but at least 2 Å for metals), then converged the lowest candidates, followed each saddle downhill to both its ends by relaxations in short steps, and gave the vibrations, by differences of its forces. Its basis is def2-SVP on H to F, and def2-TZVP on heavier atoms without the main groups' f functions, with diffuse functions on N, chalcogens and halogens. Every structure, vibration and energy here is from DFT or beyond. ", "energies": "Final energies are single points by PySCF, in the def2-TZVPD basis with density fitting, in SMD's continuum of water at 25 °C, with SMD18's radii for Br and I and at least 2 Å for each metal. Elements past Kr have def2's scalar-relativistic core potentials, and there is no other relativity, no spin–orbit coupling and no counterpoise correction. The second continuum is C-PCM, with 1.2 times the van der Waals radii (1.32 Å for H, and at least 2.4 Å for metals) and no surface tensions. The values in a vacuum are on the same structures. There most ions with two or more negative charges don't bind their last electrons, which only the basis holds in. CCSD(T) is a composite estimate of its basis limit in a vacuum, with ωB97M-V's solvation energy added: Hartree–Fock in quadruple zeta, MP2's correlation extrapolated from triple and quadruple zeta (both by PySCF), and Psi4's DLPNO-CCSD(T) less its local MP2 in triple zeta, with its normal cut-offs, but for a tight one on pairs and looser ones on triples. The bases are jun-cc-pV(n+d)Z for H, B to F and Al to Cl, cc-pwCVnZ for the d block, and aug-cc-pwCVnZ less its highest diffuse shell for the heavier p block, with core potentials from Cu on. The d block's outer cores and the heavier p block's d shells are correlated, and other cores are frozen. On 14 small reactions of ours, the local approximation was 0.014 eV (0.6% of their mean size) from canonical CCSD(T) on average, and at most 0.04 eV (3%), and bound every complex a little too weakly.", "charges_and_bond_orders": "Charges, Wiberg's bond orders (both in intrinsic atomic orbitals) and frontier levels are ωB97M-V's in SMD. Atoms are numbered by their lines in that point's own structure, and angles are in degrees.", "free_energies": "A free energy adds to each method's energy the zero-point and thermal terms of a rigid rotor and harmonic oscillator, with Grimme's free-rotor entropy for soft modes, at 1 mol/L. Each state is the lowest arrangement that was found for it, with no symmetry number or entropy of conformers, so values are for one bond. Changes of conformer and of hydrogen bonds, the moves of protons away from an intermediate's centre or within the reactants' and products' complexes, and a metal's uptake of water are all taken to be fast.", "barriers_and_rates": "The barrier is the largest rise in free energy along the path, from the separate reactants, their complex, or any intermediate that is reached before that rise's top. B3LYP-D4, with estimated thermal terms, judges which minima off the path are so reached. But where such a minimum seemed deep enough to raise the barrier, and its way in lay within about 30 kJ/mol of that top, ωB97M-V at 25 °C settles it for all methods. Every method's barrier is along the path that is lowest by ωB97M-V, which needn't be its own lowest. Rates are Eyring's, with no tunnelling or recrossing. The continuum is that of pure water at 25 °C at every temperature, which is a rough stand-in for a hot or concentrated bath, and its own entropy is counted in the energy. Bringing molecules together costs a gas's entropy here, so a barrier from the separate reactants probably grows too fast with temperature, by roughly 15 kJ/mol in 100 K, and these rates give no reliable activation energy."}, "known_errors": "These calculations missed their check against measurements, in every method. On 31 measured rates of molecules in water, ωB97M-V's barriers are 13 kJ/mol (17%) off on average, which is over a hundredfold in rate. It orders 49 of 53 clearly different pairs of molecules' rates rightly, but its differences are about as far off as the measured ones are large. Against 19 etch rates of Si, Ge and their compounds, each taken as one site's barrier, it's 27 kJ/mol (30%) off, and orders only 16 of 21 clear pairs rightly, so it doesn't predict selectivities. Its 22 activation energies are 30 kJ/mol (51%) too low on average. No molecule tested an oxidation, fluoride's attack on Si, or any bond of Si or Ge but Si–O, and nothing tested HfO₂, ZrO₂, a low-k film or any III–V compound but AlN. H₃O⁺ has to stay beside the bond, and one of its own few waters attacks, so its barrier is probably higher than in a bath. Water's own path also runs in such a bath, so a barrier above water's doesn't mean that this etchant slows the step. In our own tests, three new searches in place of the one, with an earlier and less thorough way of following them up, moved 102 barriers by 4 kJ/mol (6%) on average, 13 of them by over 10, and by at most 26. Converging and vibrating the structures again in a triple-zeta basis on every atom moved 21 smaller cases' barriers by 1.2 kJ/mol (1.4%) on average, and by at most 4. The forces leave out the grid's response. Adding it, on a finer grid, moved 34 structures' free energies by 0.3 kJ/mol on average (0.4% of a typical barrier), and by at most 3.", "separate_reactants": {"about": "The zero of every level is the cluster alone at 1 mol/L, and the etchant together with its waters at 1 mol/L, each in the continuum.", "cluster": {"centre": "Si2", "centre's_charge": 0.22, "centre's_neighbours": [{"atoms": "Si2–Cl5", "group": "Cl, which leaves", "length_ang": 2.128, "bond_order": 0.82, "charge": -0.38, "hydrogen_bonds_accepted": 0}, {"atoms": "Si2–Si1", "group": "SiH₃", "length_ang": 2.348, "bond_order": 0.97, "charge": 0.42, "angle_from_the_leaving_atom": 107}, {"atoms": "Si2–Si3", "group": "SiH₃", "length_ang": 2.348, "bond_order": 0.97, "charge": 0.41, "angle_from_the_leaving_atom": 106}, {"atoms": "Si2–Si4", "group": "SiH₃", "length_ang": 2.348, "bond_order": 0.97, "charge": 0.42, "angle_from_the_leaving_atom": 107}], "highest_filled_eV": -9.617, "lowest_empty_eV": 0.582}, "etchant_with_its_waters": {"molecules": "H₃O⁺ + 2 H₂O", "highest_filled_eV": -12.399}}, "mechanism": "associative: the centre takes a new group, and the bond breaks afterwards", "lowest_path_found": [{"point": "the reactants' complex", "molecules": "Si₄H₉Cl + H₃O⁺ + 2 H₂O", "free_energy_at_25_C_kJ_per_mol": {"ωB97M-V": 35.0, "PBE0-D3(BJ)": 30.2, "r²SCAN-D4": 35.0, "LC-ωPBE-D3(BJ)": 33.4, "CCSD(T)": 36.5, "ωB97M-V in C-PCM": 38.9}, "energy_without_thermal_terms_by_ωB97M-V_kJ_per_mol": -14.6, "centre": "Si2", "centre's_charge": 0.21, "centre's_neighbours": [{"atoms": "Si2–Cl5", "group": "Cl, which leaves", "length_ang": 2.147, "bond_order": 0.8, "charge": -0.36, "hydrogen_bonds_accepted": 1}, {"atoms": "Si2–Si1", "group": "SiH₃", "length_ang": 2.349, "bond_order": 0.97, "charge": 0.43, "angle_from_the_leaving_atom": 105}, {"atoms": "Si2–Si3", "group": "SiH₃", "length_ang": 2.349, "bond_order": 0.97, "charge": 0.42, "angle_from_the_leaving_atom": 106}, {"atoms": "Si2–Si4", "group": "SiH₃", "length_ang": 2.35, "bond_order": 0.97, "charge": 0.42, "angle_from_the_leaving_atom": 107}], "imaginary_modes_counted_as_real_per_cm": ["67i", "31i"]}, {"point": "held point 1", "what": "No clearly lower saddle was found for this part, in which Si2–O6 forms. So B3LYP-D4 held that bond at a series of lengths, and relaxed each structure from its neighbour, starting from an arrangement that the learned potential had searched for. This is that scan's highest point.", "scan's_lengths_ang": [1.88, 1.97, 2.12, 2.28, 2.44, 2.6], "scan's_B3LYP-D4_energies_above_a_minimum_with_the_bond_whole_kJ_per_mol": [0.1, -4.4, -8.0, -10.1, -11.5, -13.9], "free_energy_at_25_C_kJ_per_mol": {"PBE0-D3(BJ)": 80.3, "r²SCAN-D4": 82.4, "LC-ωPBE-D3(BJ)": 79.1, "CCSD(T)": 84.2, "ωB97M-V in C-PCM": 91.9}, "energy_without_thermal_terms_by_ωB97M-V_kJ_per_mol": 11.9, "centre": "Si2", "centre's_charge": 0.33, "centre's_neighbours": [{"atoms": "Si2–Cl5", "group": "Cl, which leaves", "length_ang": 2.534, "bond_order": 0.36, "charge": -0.64, "hydrogen_bonds_accepted": 0}, {"atoms": "Si2–Si1", "group": "SiH₃", "length_ang": 2.34, "bond_order": 0.97, "charge": 0.41, "angle_from_the_leaving_atom": 84}, {"atoms": "Si2–Si3", "group": "SiH₃", "length_ang": 2.339, "bond_order": 0.98, "charge": 0.43, "angle_from_the_leaving_atom": 84}, {"atoms": "Si2–Si4", "group": "SiH₃", "length_ang": 2.339, "bond_order": 0.98, "charge": 0.43, "angle_from_the_leaving_atom": 83}, {"atoms": "Si2–O6", "group": "OH₂", "length_ang": 1.884, "bond_order": 0.39, "charge": -0.69, "hydrogen_bonds_accepted": 0, "angle_from_the_leaving_atom": 178}], "other_imaginary_modes_counted_as_real_per_cm": ["11i"]}, {"point": "intermediate 1", "what": "an adduct", "molecules": "Si₄H₁₁OCl + H₃O⁺ + H₂O", "free_energy_at_25_C_kJ_per_mol": {"ωB97M-V": 71.2, "PBE0-D3(BJ)": 76.4, "r²SCAN-D4": 77.0, "LC-ωPBE-D3(BJ)": 74.6, "CCSD(T)": 81.6, "ωB97M-V in C-PCM": 83.9}, "energy_without_thermal_terms_by_ωB97M-V_kJ_per_mol": 12.4, "centre": "Si2", "centre's_charge": 0.34, "centre's_neighbours": [{"atoms": "Si2–Cl5", "group": "Cl, which leaves", "length_ang": 2.799, "bond_order": 0.21, "charge": -0.58, "hydrogen_bonds_accepted": 1}, {"atoms": "Si2–Si1", "group": "SiH₃", "length_ang": 2.345, "bond_order": 0.98, "charge": 0.43, "angle_from_the_leaving_atom": 81}, {"atoms": "Si2–Si3", "group": "SiH₃", "length_ang": 2.347, "bond_order": 0.98, "charge": 0.43, "angle_from_the_leaving_atom": 80}, {"atoms": "Si2–Si4", "group": "SiH₃", "length_ang": 2.346, "bond_order": 0.98, "charge": 0.42, "angle_from_the_leaving_atom": 81}, {"atoms": "Si2–O6", "group": "OH₂", "length_ang": 1.861, "bond_order": 0.47, "charge": -0.7, "hydrogen_bonds_accepted": 0, "angle_from_the_leaving_atom": 178}]}, {"point": "held point 2", "what": "No lower saddle was found for this part, in which Si2–Cl5 breaks and H22 moves from O7 to O6. In its place this is the structure relaxed with Si2–Cl5 held apart, from which DFT falls to the bonded side when it's let go.", "force_left_on_that_bond_eV_per_ang": 0.12, "free_energy_at_25_C_kJ_per_mol": {"ωB97M-V": 83.1, "PBE0-D3(BJ)": 84.2, "r²SCAN-D4": 79.6, "LC-ωPBE-D3(BJ)": 83.7, "CCSD(T)": 92.0, "ωB97M-V in C-PCM": 95.2}, "energy_without_thermal_terms_by_ωB97M-V_kJ_per_mol": 37.0, "centre": "Si2", "centre's_charge": 0.44, "centre's_neighbours": [{"atoms": "Si2–Cl5", "group": "Cl, which leaves", "length_ang": 3.726, "bond_order": 0, "charge": -0.64, "hydrogen_bonds_accepted": 1}, {"atoms": "Si2–Si1", "group": "SiH₃", "length_ang": 2.351, "bond_order": 0.98, "charge": 0.41, "angle_from_the_leaving_atom": 86}, {"atoms": "Si2–Si3", "group": "SiH₃", "length_ang": 2.359, "bond_order": 0.96, "charge": 0.39, "angle_from_the_leaving_atom": 69}, {"atoms": "Si2–Si4", "group": "SiH₃", "length_ang": 2.358, "bond_order": 0.97, "charge": 0.4, "angle_from_the_leaving_atom": 69}, {"atoms": "Si2–O7", "group": "OH", "length_ang": 1.733, "bond_order": 0.64, "charge": -0.79, "hydrogen_bonds_accepted": 1, "angle_from_the_leaving_atom": 171}], "other_imaginary_modes_counted_as_real_per_cm": ["24i"]}, {"point": "the products' complex", "molecules": "Si₄H₁₁O⁺ + Cl⁻ + H₃O⁺ + H₂O", "energy_without_thermal_terms_by_ωB97M-V_kJ_per_mol": 13.6, "centre": "Si2", "centre's_charge": 0.39, "centre's_neighbours": [{"atoms": "Si2–Cl5", "group": "Cl, which leaves", "length_ang": 3.907, "bond_order": 0, "charge": -0.66, "hydrogen_bonds_accepted": 2}, {"atoms": "Si2–Si1", "group": "SiH₃", "length_ang": 2.352, "bond_order": 0.98, "charge": 0.43}, {"atoms": "Si2–Si3", "group": "SiH₃", "length_ang": 2.349, "bond_order": 0.98, "charge": 0.43}, {"atoms": "Si2–Si4", "group": "SiH₃", "length_ang": 2.353, "bond_order": 0.97, "charge": 0.4}, {"atoms": "Si2–O7", "group": "OH₂", "length_ang": 1.78, "bond_order": 0.59, "charge": -0.68, "hydrogen_bonds_accepted": 0}]}], "barrier": {"range_over_the_methods_kJ_per_mol": 12.8, "that_range_as_percent_of_ωB97M-V's_barrier": 15, "by_ωB97M-V_it_runs": "from the separate reactants to held point 2", "its_parts_by_ωB97M-V_kJ_per_mol": {"energy_in_a_vacuum": 97.6, "the_continuum": -60.6, "zero_point_energy": -3.2, "thermal_enthalpy": -0.3, "minus_T_times_entropy": 49.6}, "the_same_rise_by_the_structures'_B3LYP-D4_kJ_per_mol": 89.7}, "rates": [{"celsius": 25, "barrier_by_ωB97M-V_kJ_per_mol": 83.1, "log10_of_the_rate_per_second_with_1_mol_per_L_of_etchant": {"ωB97M-V": -1.8, "PBE0-D3(BJ)": -2.0, "r²SCAN-D4": -1.6, "LC-ωPBE-D3(BJ)": -1.9, "CCSD(T)": -3.3, "ωB97M-V in C-PCM": -3.9}, "log10_of_the_dilute_rate_constant_from_the_separate_reactants_by_ωB97M-V_L_per_mol_s": -1.8}, {"celsius": 80, "barrier_by_ωB97M-V_kJ_per_mol": 92.6, "log10_of_the_rate_per_second_with_1_mol_per_L_of_etchant": {"ωB97M-V": -0.8, "PBE0-D3(BJ)": -1.0, "r²SCAN-D4": -0.7, "LC-ωPBE-D3(BJ)": -0.9, "CCSD(T)": -2.1, "ωB97M-V in C-PCM": -2.6}}, {"celsius": 160, "barrier_by_ωB97M-V_kJ_per_mol": 106.3, "log10_of_the_rate_per_second_with_1_mol_per_L_of_etchant": {"ωB97M-V": 0.1, "PBE0-D3(BJ)": 0.0, "r²SCAN-D4": 0.2, "LC-ωPBE-D3(BJ)": 0.0, "CCSD(T)": -0.9, "ωB97M-V in C-PCM": -1.3}}], "net_reaction": {"about": "That bond's reaction with the neutral reagent, between separate molecules in the continuum with no explicit water, each at 1 mol/L but for water, which is pure. Against eight measured equilibria, ωB97M-V's net reactions are 28 kJ/mol (109%) too favourable for the four in which HF replaces a borate's OH, and 6 (47%) off on average for the rest.", "smiles": "O + [SiH3][Si]([SiH3])([SiH3])Cl >> Cl + O[Si]([SiH3])([SiH3])[SiH3]", "free_energy_at_25_C_kJ_per_mol": {"ωB97M-V": 22.1, "PBE0-D3(BJ)": 27.0, "r²SCAN-D4": 20.6, "LC-ωPBE-D3(BJ)": 23.1, "CCSD(T)": 24.1, "ωB97M-V in C-PCM": 15.8}, "energy_without_thermal_terms_by_ωB97M-V_kJ_per_mol": 36.6}, "other_saddles_or_held_points": {"about": "These are the structures' own B3LYP-D4 energies, with no thermal terms, above the reactants' complex. None is on the paths above.", "list": [{"between": ["the reactants' complex", "the products' complex"], "is_a_saddle": true, "energy_kJ_per_mol": 62.8, "changing_bonds_ang": ["Si–Cl 3.06", "Si–O 1.89"]}]}, "starts_in_the_search": 35216, "doubts": ["Some of these results are doubtful; see the notes after them."], "series": ["Si–Cl, with H or SiH₃ on the centre, in which what changes is the number of SiH₃ groups on the centre", "Si(SiH₃)₃–Cl with each etchant"], "structures_ang": {"the separate cluster": ["Si 0.657 1.879 1.065", "Si -0.379 0.236 -0.254", "Si 1.070 -0.647 -1.876", "Si -1.388 -1.443 1.040", "Cl -1.948 1.209 -1.313", "H -0.328 2.460 2.014", "H 1.196 2.957 0.197", "H 1.770 1.257 1.828", "H 1.616 0.451 -2.715", "H 2.188 -1.349 -1.195", "H 0.336 -1.608 -2.739", "H -2.103 -2.399 0.157", "H -0.334 -2.166 1.799", "H -2.352 -0.836 1.992"], "the reactants' complex": ["Si 2.072 -0.393 3.283", "Si 1.047 0.101 1.227", "Si 2.358 1.510 -0.119", "Si 0.298 -1.837 0.129", "Cl -0.705 1.237 1.728", "O -2.235 1.090 -1.196", "O -0.572 0.805 -3.076", "O -3.627 -1.017 -1.047", "H 1.150 -1.203 4.119", "H 3.317 -1.161 3.024", "H 2.403 0.871 3.990", "H 1.571 1.960 -1.294", "H 3.555 0.759 -0.578", "H 2.784 2.694 0.671", "H -0.313 -1.492 -1.178", "H 1.464 -2.731 -0.089", "H -0.709 -2.523 0.978", "H -1.755 1.213 -0.350", "H -2.802 0.220 -1.112", "H -1.528 0.967 -1.954", "H -0.113 -0.047 -2.990", "H 0.131 1.474 -3.018", "H -4.527 -0.835 -0.731", "H -3.262 -1.663 -0.418"], "held point 1": ["Si 0.314 -2.383 -1.146", "Si 1.127 -0.246 -0.651", "Si 3.409 0.041 -0.221", "Si -0.111 1.618 -1.330", "Cl 1.857 -0.271 -3.077", "O 0.585 -0.164 1.152", "O -3.087 1.808 1.693", "O -2.026 -0.452 1.595", "H -0.332 -3.009 0.044", "H -0.703 -2.311 -2.227", "H 1.419 -3.274 -1.583", "H 4.186 -1.090 -0.786", "H 3.681 0.102 1.245", "H 3.880 1.311 -0.828", "H -0.864 2.229 -0.197", "H -1.097 1.234 -2.373", "H 0.795 2.659 -1.876", "H -2.204 -0.952 2.412", "H 1.079 -0.658 1.831", "H -0.391 -0.268 1.367", "H -2.515 2.432 1.199", "H -3.959 1.802 1.251", "H -2.384 -0.997 0.870", "H -2.659 0.839 1.636"], "intermediate 1": ["Si -1.785 -1.666 0.071", "Si 0.181 -0.390 -0.004", "Si 1.841 -0.904 1.573", "Si 0.050 1.847 -0.700", "Cl -0.983 0.721 2.286", "O 0.979 -1.186 -1.485", "O 3.313 -0.508 -2.121", "O -3.489 1.794 1.348", "H -1.831 -2.577 -1.106", "H -1.808 -2.487 1.306", "H -2.982 -0.791 0.033", "H 2.964 -1.619 0.908", "H 1.283 -1.781 2.632", "H 2.369 0.339 2.187", "H -1.356 2.325 -0.687", "H 0.570 1.967 -2.090", "H 0.869 2.712 0.185", "H -2.567 1.397 1.667", "H 1.951 -0.904 -1.760", "H 0.458 -1.304 -2.300", "H 3.953 -0.852 -1.475", "H 3.415 0.458 -2.091", "H -3.329 2.357 0.562", "H -4.062 1.053 1.060"], "held point 2": ["Si 0.721 -1.695 0.094", "Si -0.539 0.258 -0.260", "Si -2.298 0.470 1.297", "Si 0.814 2.177 -0.479", "Cl 0.717 1.365 3.068", "O -1.587 -2.141 -2.963", "O -1.253 -0.017 -1.815", "O 3.283 0.471 2.408", "H -0.167 -2.887 0.079", "H 1.402 -1.612 1.409", "H 1.743 -1.847 -0.976", "H -3.559 0.096 0.595", "H -2.121 -0.455 2.444", "H -2.440 1.860 1.795", "H 0.895 2.498 -1.932", "H 0.241 3.348 0.228", "H 2.194 1.926 0.009", "H -1.315 -2.066 -3.898", "H 2.238 0.822 2.662", "H -2.532 -2.387 -2.957", "H -1.778 0.692 -2.223", "H -1.454 -1.169 -2.457", "H 3.281 -0.505 2.356", "H 3.513 0.798 1.516"], "the products' complex": ["Si 2.372 1.124 1.805", "Si 1.177 -0.112 0.200", "Si 2.098 -2.231 -0.225", "Si 0.670 1.086 -1.761", "Cl -1.625 1.930 2.002", "O -2.278 -1.341 -0.556", "O -0.385 -0.477 0.972", "O -3.202 1.066 -0.342", "H 3.810 1.019 1.446", "H 2.143 0.531 3.146", "H 1.959 2.548 1.799", "H 1.151 -3.022 -1.051", "H 2.361 -2.939 1.053", "H 3.369 -2.033 -0.965", "H -0.247 0.279 -2.605", "H 1.933 1.344 -2.496", "H 0.018 2.373 -1.413", "H -2.962 1.596 -1.128", "H -1.984 -1.607 -1.446", "H -2.858 -2.054 -0.235", "H -0.850 0.325 1.434", "H -1.099 -0.939 0.404", "H -2.894 0.103 -0.500", "H -2.676 1.433 0.462"]}, "notes_on_the_results": {"doubts": ["The highest point of the climb is held point 2, and no saddle, so the barrier is only a rough one."]}, "run_times": ["search by a learned potential (OrbMol-v2) plus a model of solvation, 3 runs (24 atoms): 533 to 832 s each on 32 vCPUs (AMD EPYC, Intel Xeon).", "convergence of saddles, with the descents to their ends, by B3LYP-D4 in C-PCM water, in PySCF, 11 runs (24 atoms): 272 to 1,677 s each on 8 vCPUs (AMD EPYC, Intel Xeon).", "relaxation of the lowest candidates by B3LYP-D4 in C-PCM water, in PySCF, 6 runs (24 atoms): 212 to 644 s each on 8 vCPUs (AMD EPYC, Intel Xeon).", "vibrations by B3LYP-D4 in C-PCM water, in PySCF, 9 runs (14 to 24 atoms): 125 to 927 s each on 16 vCPUs (AMD EPYC, Intel Xeon).", "def2-TZVPD single points in PySCF, in four functionals in SMD water, and in ωB97M-V also in C-PCM and a vacuum, 17 runs (2 to 24 atoms): 9 to 666 s each on 4 vCPUs (AMD EPYC, Intel Xeon).", "search by a learned potential (OrbMol-v2) plus a model of solvation, 6 runs (10 to 24 atoms): 21 to 779 s each on 16 vCPUs (AMD EPYC, Intel Xeon).", "relaxed scan of a bond by B3LYP-D4 in C-PCM water, in PySCF, 2 runs (24 atoms): 432 to 1,707 s each on 8 vCPUs (AMD EPYC).", "relaxation of the lowest candidates by B3LYP-D4 in C-PCM water, in PySCF, 5 runs (2 to 15 atoms): 16 to 128 s each on 4 vCPUs (AMD EPYC, Intel Xeon).", "vibrations by B3LYP-D4 in C-PCM water, in PySCF, 3 runs (2 to 10 atoms): 7 to 80 s each on 4 vCPUs (AMD EPYC).", "search by a learned potential (OrbMol-v2) plus a model of solvation, 2 runs (2 to 3 atoms): 9 to 10 s each on 4 vCPUs (AMD EPYC)."]}